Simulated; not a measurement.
{"formula": "PbWO4", "space_group": "I4_1/a", "property": "electric field gradients and quadrupole couplings", "method": {"name": "r²SCAN", "program": "dft", "known_error": "In our tests on 74 crystals, 83 quadrupole couplings of various elements lay typically 10% from the measured ones, and within 25% four times in five, though small ones can be far off."}, "notes": ["The gradients are for atoms at rest. Vzz is the tensor's principal value of largest size. A coupling is the size of eQVzz/h, for the isotope's tabulated quadrupole moment Q (Stone, IAEA, INDC(NDS)-0833, 2021).", "Spin–orbit coupling is left out, which can move the gradients at and beside Pb and W. In our tests it moved some heavy elements' by next to nothing, and Bi's in Bi₂Se₃ by over half.", "We haven't compared a gradient at Pb and W with measurement, so the known error doesn't cover it.", "The remaining notes are on the crystal's structure and ground state.", "In a wide-gap oxide of Ti, V, Nb, Ta, Mo or W, the gap in r²SCAN is typically 0 to 15% below the measured edge of absorption, by our tests.", "With spin–orbit coupling a gap in r²SCAN is usually too narrow, so it needn't be nearer the real one than the gap without."], "caution": "Some of these results are doubtful; see the notes after them.", "values": {"sites": {"Pb": {"Vzz_1e21_V_per_m2": -3.77, "asymmetry": 0.0}, "W": {"Vzz_1e21_V_per_m2": 11.5, "asymmetry": 0.0}, "O": {"Vzz_1e21_V_per_m2": 2.25, "asymmetry": 0.98, "isotope": "17O", "quadrupole_coupling_size_MHz": 1.4, "highest_NQR_line_MHz": 0.37}}}, "structure": {"origin_choice": 2, "cell": {"a": 5.481, "c": 12.03}, "sites": [["Pb", "4a", 0, 0.25, 0.125], ["W", "4b", 0, 0.25, 0.625], ["O", "16f", 0.1412, 0.0182, 0.7073]], "relaxed_in": "r²SCAN", "starting_structure": "a measured one from the Crystallography Open Database"}, "ground_state": {"method": "r²SCAN", "program": "dft", "energy_above_hull_meV_per_atom": 0, "magnetic_order": "none"}, "notes_on_the_results": {"notes": ["By Löwdin's projections, O's p orbital along the axis of Vzz holds 1.56 electrons, and the two across it 1.66 each on average. These counts move charge from anions to cations, so they compare only between sites with like neighbours, and to about 0.03 electron. In our tests an imbalance of under 0.2 electron followed the gradient poorly.", "Where the asymmetry is near 1, Vzz's sign and axis say little."]}, "run_times": {"this_property": ["r²SCAN single point with electric field gradients (12 atoms, 200 k-points): 10 s on 4 vCPUs (AMD EPYC).", "r²SCAN single point (12 atoms, 200 k-points): 11 s on 4 vCPUs (AMD EPYC).", "Together these used 84 vCPU-seconds."]}}